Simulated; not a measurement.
{"formula": "Al2TiBr8", "space_group": "Pnnm", "property": "Bader charges", "method": {"name": "r²SCAN+U+rVV10 (U = 1.4 eV on Ti), with Bader's analysis of the density", "program": "our DFT code", "known_error": "In our tests on over 100 crystals, our DFT code's and VASP's mean charges of an element differed by 0.01 e in the median, and by about 0.3 e at most, in perchlorates, where our DFT code's match a calculation with all the electrons."}, "notes": ["A Bader charge is not an oxidation state: in a salt it's usually smaller, and in an alloy it also counts how the atoms share the space.", "Our own script averages the atoms' charges, and gives any maximum of the density on a bond between two like atoms of a non-metal or metalloid to those atoms.", "The remaining notes are on the crystal's structure and ground state.", "In our tests on five chlorides and bromides, the gap in r²SCAN with a U was up to 1.5 eV too narrow.", "r²SCAN+U+rVV10 can choose the wrong magnetic order, or give one to a crystal that really has none."], "structure": {"cell": {"a": 6.307, "b": 13.264, "c": 8.048}, "sites": [["Al", "4g", 0.3974, 0.1786, 0], ["Ti", "2a", 0, 0, 0], ["Br", "4g", 0.2323, 0.8247, 0], ["Br", "4g", 0.2803, 0.3398, 0], ["Br", "8h", 0.2376, 0.5874, 0.2747]], "relaxed_in": "r²SCAN+U+rVV10 (U = 1.4 eV on Ti)", "starting_structure": "a measured one from the Crystallography Open Database"}, "values": {"mean_charges_e": {"Al": 2.36, "Ti": 1.47, "Br": -0.77}, "mean_basin_volumes_Å3": {"Al": 5.4, "Ti": 13.0, "Br": 38.8}}, "ground_state": {"method": "r²SCAN+U+rVV10", "program": "our DFT code", "energy_above_hull_meV_per_atom": 0, "magnetic_order": "antiferromagnetic"}, "notes_on_the_results": {"notes": ["The remaining notes are on the crystal's structure and ground state.", "The crystal's relaxation began in space group Pnn2 with 22 atoms in the primitive cell, and ended within 0.03 Å of the higher symmetry of space group Pnnm."]}, "run_times": {"this_property": ["Our DFT code, r²SCAN+U+rVV10 single point with Bader charges (44 atoms, 32 k-points, spin-polarised): 2.5 min on 16 vCPUs (AMD EPYC)."]}}